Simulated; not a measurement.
{"material": "amorphous Si₇₅Ti₁₄Ca₁₁ oxide", "family": "silicate glasses and oxynitrides", "design": {"base": "Si", "second": "Ca", "second_percent": 11, "third": "Ti", "third_percent": 14, "fourth": null, "fourth_percent": 0, "nitrogen": 0}, "nominal_atomic_percent": {"Ca": 3.81, "O": 65.4, "Si": 25.95, "Ti": 4.84}, "method": "One cell of this glass, which learned potentials quenched from the melt and DFT then relaxed. One cell's values scatter about the glass's. Springs kept the hot anions from pairing. So fast a quench leaves more disorder than a real glass has, and the composition may really crystallise or unmix. VASP then calculated the cells in r²SCAN+rVV10 at one k-point, without spin. A cell counts as relaxed if no force is over 0.15 eV/Å. A learned potential proposes how the ions follow a strain or a field, and directions in which it slides are pinned. That can leave one cell's modulus a fifth too high. The moduli are Voigt's averages, an upper bound. Neighbours are counted within 1.32 times the cation's usual distance to its three nearest anions, and their means are over the cations. The mean bond length averages each kind of bond's median. The formation energy is from the elements' crystals and molecules, whose runs had their own cutoff and k-meshes, with no correction. The electrons' responses are plain r²SCAN's. The spectrum is of independent electrons on a finer mesh, with the empty bands raised by HSE06's shift. Tauc's line is fitted where α is 30,000 to 100,000 per cm, and no gap is given where it ends well below the cells' lowest transitions. The index is at 633 nm, from ε∞ in a finite field, with that spectrum's dispersion.", "check_against_measurements": {"summary": "Against measurements on dense films and bulk glasses of oxides and oxynitrides, this method's mean error, and its root-mean-square error in a change, were: density 1% low and 5% (45 cases); Young's modulus 18% low and 21% (29 cases); index 1% high and 3% (34 cases); dielectric constant κ 3% low and 37% (76 cases); Tauc gap 13% low and 23% (31 cases, and 1 with no value). Over amorphous materials of all sorts, they were 1% high and 2% for 50 bond lengths, and 1% high and 13% for 53 coordination numbers. No formation energy or thermal conductivity was compared.", "properties": {"density": {"bar": "met", "least_change_taken_as_resolved": "12%"}, "Young's modulus": {"bar": "missed, with an error in a change of 21% (23% among films), against a bar of 11% and 64% for predicting no change", "least_change_taken_as_resolved": "26%"}, "refractive index": {"bar": "missed, with an error in a change of 4.1% among films, against a bar of 3.5% and 19% for predicting no change", "least_change_taken_as_resolved": "7%"}, "dielectric constant κ": {"bar": "missed, with an error in a change of 37% (45% among films), against a bar of 15% and 90% for predicting no change", "least_change_taken_as_resolved": "57%"}, "Tauc gap": {"bar": "missed, with an error in a change of 23%, against a bar of 9% and 39% for predicting no change", "least_change_taken_as_resolved": "26%"}, "mean bond length": {"bar": "missed, with an error in a change of 2.7% among films, against a bar of 2% and 22% for predicting no change", "least_change_taken_as_resolved": "4%"}, "mean coordination number": {"bar": "missed, with an error in a change of 13% (15% among films), against a bar of 10% and 69% for predicting no change", "least_change_taken_as_resolved": "17%"}}}, "atoms_in_the_cell": {"Ca": 4, "O": 66, "Si": 26, "Ti": 5}, "density_g_per_cm3": 2.596, "youngs_modulus_gpa": 70.887, "mean_coordination": 4.371, "mean_bond_length_angstrom": 1.799, "formation_energy_ev_per_atom": -3.057, "static_dielectric_constant": 6.136, "refractive_index": 1.621, "tauc_gap_ev": 4.55, "bulk_modulus_gpa": 43.464, "shear_modulus_gpa": 28.859, "electronic_dielectric_constant": 2.575, "hse06_gap_between_levels_at_gamma_ev": 4.014, "failures": [], "structure_from_the_learned_potential": {"cubic_cell_side_angstrom": 11.236, "positions_angstrom": {"Ca": [[10.208, 10.636, 7.984], [1.587, 9.862, 0.265], [2.277, 10.669, 5.43], [10.295, 1.589, 10.657]], "O": [[10.31, 7.1, 6.043], [5.593, 10.466, 6.798], [7.194, 5.919, 1.604], [4.489, 0.782, 1.966], [5.362, 7.913, 6.425], [6.527, 9.554, 4.549], [8.894, 4.347, 3.103], [1.17, 8.513, 5.176], [3.36, 0.719, 7.521], [11.093, 2.236, 3.178], [4.453, 2.581, 4.036], [11.168, 3.471, 10.889], [10.18, 1.748, 8.278], [3.226, 4.963, 7.237], [0.942, 5.939, 10.89], [8.632, 8.81, 10.633], [3.108, 6.916, 5.586], [4.601, 6.269, 1.049], [9.072, 10.914, 0.933], [8.525, 8.385, 7.55], [10.037, 9.567, 5.452], [5.587, 1.243, 8.991], [2.664, 7.775, 0.852], [10.679, 8.787, 0.992], [7.704, 4.183, 9.326], [0.327, 11.161, 4.146], [7.846, 7.09, 5.211], [2.519, 4.549, 4.593], [1.166, 10.622, 7.41], [10.609, 7.854, 3.476], [5.284, 7.278, 3.371], [6.859, 0.867, 5.252], [0.809, 0.382, 1.464], [3.343, 5.294, 9.982], [9.736, 0.744, 5.985], [2.355, 4.723, 1.779], [7.783, 10.807, 9.135], [7.987, 2.449, 7.006], [4.457, 0.045, 4.543], [2.363, 1.139, 3.549], [2.587, 10.674, 9.812], [8.48, 8.792, 2.351], [5.498, 4.362, 2.666], [4.802, 9.446, 1.397], [5.994, 4.074, 0.134], [5.291, 2.417, 6.763], [3.202, 8.916, 3.641], [5.756, 8.83, 8.878], [6.802, 10.935, 2.295], [4.93, 5.029, 5.196], [9.026, 11.143, 3.538], [9.651, 6.384, 1.547], [10.182, 3.268, 5.807], [7.591, 1.909, 10.553], [8.517, 5.692, 7.332], [8.574, 3.984, 0.571], [7.625, 6.789, 9.481], [10.043, 5.469, 9.443], [1.204, 4.413, 8.767], [6.81, 3.391, 4.834], [0.246, 4.902, 3.546], [10.761, 10.476, 10.205], [5.981, 11.143, 11.082], [2.018, 6.743, 3.248], [3.582, 2.973, 8.782], [3.403, 9.372, 7.572]], "Si": [[8.752, 7.073, 6.554], [10.052, 11.028, 4.746], [5.885, 10.84, 5.264], [8.61, 5.145, 1.718], [8.31, 10.417, 2.296], [6.735, 2.294, 6.027], [5.772, 5.193, 1.322], [9.77, 9.756, 11.215], [4.44, 1.83, 8.036], [5.423, 3.874, 4.165], [1.813, 5.122, 3.232], [9.588, 2.167, 6.867], [4.999, 9.101, 7.482], [10.819, 8.212, 5.015], [5.504, 10.902, 1.333], [6.786, 0.61, 9.858], [0.837, 0.964, 2.914], [2.547, 10.669, 8.253], [2.824, 4.413, 8.716], [3.423, 5.334, 5.71], [3.983, 1.184, 3.445], [0.175, 4.755, 10.022], [2.41, 7.762, 4.423], [9.828, 7.889, 2.071], [8.509, 5.535, 8.951], [7.401, 3.525, 10.761]], "Ti": [[7.562, 8.596, 9.148], [2.612, 5.953, 0.314], [4.089, 7.964, 2.074], [6.204, 7.783, 4.823], [10.316, 3.652, 4.004]]}}, "structure_relaxed_by_dft": {"cubic_cell_side_angstrom": 11.182, "positions_angstrom": {"Ca": [[10.108, 10.597, 7.932], [1.596, 9.824, 0.249], [2.288, 10.665, 5.364], [10.43, 1.54, 10.676]], "O": [[10.256, 7.047, 6.017], [5.544, 10.412, 6.747], [7.167, 5.924, 1.553], [4.51, 0.869, 1.9], [5.318, 7.863, 6.373], [6.515, 9.499, 4.517], [8.848, 4.349, 3.096], [1.157, 8.484, 5.204], [3.323, 0.714, 7.422], [11.09, 2.31, 3.186], [4.441, 2.605, 4.026], [11.118, 3.495, 10.93], [10.185, 1.757, 8.26], [3.214, 4.797, 7.211], [0.913, 5.966, 10.799], [8.618, 8.7, 10.561], [3.034, 6.838, 5.685], [4.556, 6.265, 1.035], [9.022, 10.844, 0.89], [8.436, 8.303, 7.491], [9.966, 9.538, 5.407], [5.546, 1.143, 8.926], [2.604, 7.749, 0.86], [10.661, 8.752, 0.984], [7.639, 4.098, 9.268], [0.331, 11.124, 4.071], [7.807, 7.015, 5.14], [2.508, 4.502, 4.57], [1.119, 10.579, 7.329], [10.607, 7.815, 3.455], [5.227, 7.212, 3.346], [6.858, 0.87, 5.25], [0.757, 0.463, 1.391], [3.331, 5.259, 9.932], [9.728, 0.792, 5.935], [2.307, 4.721, 1.758], [7.776, 10.717, 9.075], [7.981, 2.444, 7.004], [4.47, 0.073, 4.469], [2.37, 1.15, 3.468], [2.552, 10.667, 9.737], [8.459, 8.742, 2.35], [5.498, 4.379, 2.659], [4.642, 9.449, 1.457], [5.94, 4.053, 0.132], [5.276, 2.426, 6.757], [3.228, 8.913, 3.771], [5.7, 8.782, 8.834], [6.753, 10.857, 2.274], [4.917, 5.038, 5.183], [8.976, 11.134, 3.498], [9.635, 6.345, 1.517], [10.166, 3.322, 5.806], [7.498, 1.848, 10.536], [8.444, 5.609, 7.269], [8.517, 3.943, 0.569], [7.542, 6.703, 9.425], [9.964, 5.406, 9.383], [1.183, 4.332, 8.757], [6.809, 3.393, 4.831], [0.244, 5.014, 3.572], [10.738, 10.394, 10.123], [5.947, 10.971, 11.004], [2.164, 6.742, 3.268], [3.557, 2.886, 8.824], [3.352, 9.318, 7.514]], "Si": [[8.69, 6.995, 6.499], [10.008, 11.002, 4.703], [5.871, 10.795, 5.221], [8.574, 5.125, 1.691], [8.271, 10.367, 2.268], [6.726, 2.298, 6.027], [5.738, 5.195, 1.301], [9.733, 9.682, 11.129], [4.413, 1.791, 8.0], [5.428, 3.886, 4.155], [1.818, 5.132, 3.226], [9.588, 2.196, 6.854], [4.952, 9.05, 7.433], [10.762, 8.178, 5.003], [5.451, 10.843, 1.319], [6.752, 0.544, 9.807], [0.832, 1.011, 2.863], [2.495, 10.622, 8.176], [2.804, 4.324, 8.71], [3.402, 5.263, 5.715], [3.991, 1.225, 3.389], [0.154, 4.736, 9.993], [2.43, 7.739, 4.516], [9.811, 7.845, 2.058], [8.43, 5.453, 8.889], [7.341, 3.464, 10.716]], "Ti": [[7.507, 8.505, 9.101], [2.574, 5.938, 0.296], [3.994, 7.917, 2.123], [6.169, 7.734, 4.779], [10.286, 3.717, 4.01]]}}, "run_times": ["melt and quench on the learned potential PET-MAD-S 1.6 (with VASP's single points, to correct its pressure), 6 runs (98 to 101 atoms): 9,256 to 19,750 s each on 4 vCPUs (AMD EPYC).", "r²SCAN+rVV10 relaxation in VASP, 6 runs (98 to 101 atoms): 525 to 946 s each on 16 vCPUs (AMD EPYC, Intel Xeon).", "r²SCAN response to a field in VASP, 4 runs (99 to 101 atoms): 1,480 to 2,068 s each on 16 vCPUs (AMD EPYC, Intel Xeon).", "r²SCAN+rVV10 force constants in VASP, 4 runs (99 to 101 atoms): 455 to 1,275 s each on 16 vCPUs (AMD EPYC, Intel Xeon).", "r²SCAN+rVV10 elastic constants in VASP, 6 runs (98 to 101 atoms): 926 to 1,623 s each on 16 vCPUs (AMD EPYC, Intel Xeon).", "HSE06 levels in VASP, 4 runs (99 to 101 atoms): 166 to 237 s each on 16 vCPUs (AMD EPYC).", "r²SCAN optical spectrum in VASP, 4 runs (99 to 101 atoms): 483 to 1,072 s each on 16 vCPUs (AMD EPYC).", "r²SCAN response to a field in VASP (again, by damped steps, as the Born charges had missed their sum rule) (99 atoms): 2,850 s on 16 vCPUs (AMD EPYC)."]}